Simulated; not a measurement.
{"formula": "La4Ir2I3", "space_group": "P-3m1", "property": "relaxed structure and formation energy", "method": {"name": "r²SCAN+rVV10", "program": "our DFT code", "known_error": "On layered crystals in our tests, it missed measured formation enthalpies by 0.08 eV per atom and volumes by 1.9% on average. Its competing phases and elements may have used any of our builds. Put on one zero, their energies agreed within 0.13 meV per atom in nine of ten, but about one magnetic run in fifty ended in another state."}, "notes": ["A learned potential took the relaxation's first steps, and DFT finished it. No distortion of lower symmetry was looked for, except any that an order of spins or orbitals brings, so the crystal may be unstable against one.", "The values with spin–orbit coupling rest on a further run, with no atom moved. All the others leave it out. In our tests on six compounds, our DFT code and VASP differed by 0.01 eV per atom on average in the coupling's effect on the formation energy.", "The hull is built from a list of measured and predicted phases of these elements, in the same method. Most of those were relaxed by a learned potential and then loosely by DFT, which in a few left the potential's cell as it was.", "In our tests the cohesive energies of 22 transition metals missed by 0.4 eV per atom on average, and a compound carries its elements' errors in proportion.", "The states at the Fermi level are averaged over about 0.1 eV.", "A label such as La1 counts that element's sites, in the structure's order.", "The formation energy is relative to double hcp La, fcc Ir and solid I₂.", "Our list of phases has no other structure of this formula, so none was compared."], "structure": {"cell": {"a": 4.229, "c": 19.241}, "sites": [["La", "2c", 0, 0, 0.2958], ["La", "2d", "1/3", "2/3", 0.1334], ["Ir", "2d", "1/3", "2/3", 0.7903], ["I", "1a", 0, 0, 0], ["I", "2d", "1/3", "2/3", 0.4116]], "relaxed_in": "r²SCAN+rVV10", "before_relaxation": {"source": "a calculated one from the Alexandria database", "space_group": "P-3m1", "cell": {"a": 4.265, "c": 19.924}, "sites": [["La", "2c", 0, 0, 0.2881], ["La", "2d", "1/3", "2/3", 0.1306], ["Ir", "2d", "1/3", "2/3", 0.7953], ["I", "1a", 0, 0, 0], ["I", "2d", "1/3", "2/3", 0.3999]]}}, "values": {"formation_energy_eV_per_atom": -1.278, "energy_above_hull_meV_per_atom": 39, "cohesive_energy_eV_per_atom": 5.33, "band_gap_eV": 0.0, "states_at_fermi_level_per_eV_per_atom": 0.59, "unenhanced_sommerfeld_coefficient_mJ_per_K2_per_mol_of_atoms": 1.4, "density_g_per_cm3": 7.36, "volume_Å3_per_atom": 33.11, "magnetic_order": "none", "formation_energy_with_spin_orbit_eV_per_atom": -1.25, "band_gap_with_spin_orbit_eV": 0.0, "states_at_fermi_level_with_spin_orbit_per_eV_per_atom": 0.56, "dimensions_of_bonding": 2, "is_polar": false, "nearest_neighbours_Å": {"La–Ir": 2.85, "La–I": 3.31}, "neighbours": {"La1": "3 Ir at 2.95 Å and 3 I at 3.31 Å", "La2": "3 Ir at 2.85 Å and 3 I at 3.54 Å", "Ir": "6 La (3 at 2.85 and 3 at 2.95 Å) [octahedron, angles 86 to 96°]", "I1": "6 La at 3.54 Å", "I2": "3 La at 3.31 Å [ILa₃ trigonal pyramid]"}, "shortest_distances_of_other_pairs_Å": {"La–La": 3.97}, "lowest_mixture_of_other_formulas": [{"formula": "La2IrI", "space_group": "R-3m", "share_of_atoms": 0.444, "formation_energy_eV_per_atom": -1.229, "structure_is_from": "Alexandria"}, {"formula": "La3IrI3", "space_group": "I4_132", "share_of_atoms": 0.389, "formation_energy_eV_per_atom": -1.442, "structure_is_by_analogy": true}, {"formula": "LaIrI", "space_group": "R-3m", "share_of_atoms": 0.167, "formation_energy_eV_per_atom": -1.257, "structure_is_from": "Alexandria"}], "energy_above_that_mixture_meV_per_atom": 39}, "notes_on_the_results": {"notes": ["Through its 3 I, La1 shares corners with 6 La (La–I–La 80°). Through its 3 I, La2 shares edges with 3 La, and corners with 9 La (La–I–La 73 to 180°). That count leaves out Ir.", "The strongest bonds, judged by their lengths, form layers, and the shortest contact between those is I–I at 4.19 Å.", "No lower state came from starting with parallel or opposed spins. The first, coarse run had moments, which died in the relaxation."]}, "run_times": {"relaxation_and_ground_state": ["The learned potential PET-MAD, first guess at the structure, which DFT may not use (9 atoms): 10 s on 4 vCPUs (Intel Xeon).", "Our DFT code, r²SCAN+rVV10 single point, 13 runs: from 8 s (9 atoms, 36 k-points, spin-polarised) to 68 s (9 atoms, 144 k-points, spin-polarised, light settings) on 4 vCPUs, summing to 5.0 min.", "Our DFT code, r²SCAN+rVV10 single point, 2 runs (18 atoms, spin-polarised, light settings): 3 s (72 k-points) and 4 s (100 k-points) on one H100 GPU.", "Our DFT code, r²SCAN+rVV10 single point (18 atoms, 72 k-points, spin-polarised, light settings): 31 s on 16 vCPUs (AMD EPYC).", "Our DFT code, r²SCAN+rVV10 relaxation (9 atoms, 162 k-points, spin-polarised, 8 steps): 17 s on 16 vCPUs (AMD EPYC).", "Our DFT code, r²SCAN+rVV10 relaxation (9 atoms, 288 k-points, 5 steps): 25 s on 4 vCPUs (AMD EPYC 9R45).", "Our DFT code, r²SCAN+rVV10 single point with band energies (9 atoms, 162 k-points, bands at 102 k-points): 37 s on 4 vCPUs (Intel Xeon 6975P-C).", "Our DFT code, r²SCAN+rVV10 single point with density of states (9 atoms, 98 k-points, 784-point k-mesh for the density of states): 25 s on 4 vCPUs (Intel Xeon 6975P-C).", "Our DFT code, r²SCAN+rVV10+SOC single point with density of states (9 atoms, 98 k-points, 784-point k-mesh for the density of states): 26 s on 16 vCPUs (AMD EPYC).", "Together these used 46 vCPU-minutes and 7 s of an H100."]}}